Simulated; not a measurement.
{"formula": "La3ScAl8", "space_group": "P3m1", "property": "plasma frequency and Fermi velocity", "method": {"name": "r²SCAN", "program": "The DFT code and BoltzTraP2 26.3.1", "known_error": "In our tests on 28 metals, its plasma frequencies missed the measured ones by 13% in the median and were mostly too high, most of all in the magnets Fe and FeSn, at 1.7 and 2.6 times the measured."}, "notes": ["BoltzTraP2 interpolated the bands from 712 irreducible k-points. The sums over the Fermi surface are at 300 K, without spin–orbit coupling. The plasma frequency is Drude's, unscreened. All electrons are taken to have one mean free path λ, which isn't calculated. Correlations that make electrons heavier are left out."], "caution": "The crystal's structure or ground state is in some doubt; see the notes after the results.", "structure": {"cell": {"a": 5.647, "c": 9.316}, "sites": [["La", "1a", 0, 0, 0], ["La", "1a", 0, 0, 0.3608], ["La", "1b", "1/3", "2/3", 0.4978], ["Sc", "1b", "1/3", "2/3", 0.8638], ["Al", "1c", "2/3", "1/3", 0.4378], ["Al", "1c", "2/3", "1/3", 0.9304], ["Al", "3d", 0.4959, 0.5041, 0.1746], ["Al", "3d", 0.8364, 0.1636, 0.6901]], "relaxed_in": "r²SCAN", "starting_structure": "a calculated one from the Alexandria database"}, "values": {"plasma_frequency_eV": 3.25, "rms_fermi_velocity_1e5_m_per_s": 3.66, "resistivity_times_mean_free_path_1e-16_ohm_m2": 18.6, "lowest_plasma_frequency_eV": 3.16, "highest_plasma_frequency_eV": 3.44, "resistivity_times_mean_free_path_along_best_axis_1e-16_ohm_m2": 16.4, "resistivity_times_mean_free_path_along_worst_axis_1e-16_ohm_m2": 19.9}, "ground_state": {"method": "r²SCAN", "program": "dft", "energy_above_hull_meV_per_atom": 52, "magnetic_order": "none"}, "notes_on_the_results": {"notes": ["The plasma frequency is 3.16 eV in the ab plane and 3.44 along c, with a root mean square of 3.25. On their own k-mesh, these sums have 0.65 states per eV and atom at the Fermi level.", "The resistivity times λ is 19.9 × 10⁻¹⁶ Ω m² in the ab plane and 16.4 along c, with a harmonic mean of 18.6.", "The remaining notes are on the crystal's structure and ground state.", "Another structure of this formula, one from the Materials Project in space group R3m, lies 14 meV per atom below the crystal."]}, "run_times": {"this_property": ["r²SCAN single point with band energies, 7 runs (12 atoms, 240 k-points): from 8 s (bands at 101 k-points) to 35 s (bands at 320 k-points) on 16 vCPUs, summing to 2.5 min.", "BoltzTraP2, band interpolation and Boltzmann transport, 4 runs (12 atoms, 6 bands): from 3 s (40 irreducible k-points) to 5 s (712 irreducible k-points) on 4 vCPUs (AMD EPYC), summing to 14 s.", "Together these used 42 vCPU-minutes."]}}